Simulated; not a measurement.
{"formula": "Mo4Al", "space_group": "I4/m", "property": "optical response and colour of a metal", "method": {"name": "r²SCAN", "program": "dft", "known_error": "In our tests on 21 metals, its reflectance near 633 nm missed the measured one by 4 percentage points in the median, but by 19 to 28 in copper, TiN and AuAl₂, and in an earlier test by 38 in VN."}, "notes": ["The spectrum is that of independent particles, without local fields or spin–orbit coupling. The free electrons' damping isn't calculated, but taken as 0.1 eV. The transitions between bands are smeared by 0.1 eV, and their lifetimes, which would smooth peaks and dips, are left out.", "A reflectance is a flat surface's at normal incidence, and the colour is that of its mirror reflection in daylight. They and ε are means over polarisations. The film is free-standing and has that mean ε, and the sunlight is AM1.5G. The sphere is far smaller than the wavelength, and a value for a range is a mean over photon energy. The dip is the lowest clear local minimum from 390 to 750 nm, and its place is only rough.", "The lowest plasmon is taken as the first energy at which ε₁ rises through zero with an ε₂ under 2, or under 5 if that zero is sharp. The strongest peak of energy loss can lie far higher. Over 8 eV ε₁ often grazes zero, so the plasmon can be many eV wide, and another zero could have counted. Its energy hasn't been tested against measurement."], "values": {"unscreened_plasma_energy_of_free_electrons_eV": 3.95, "least_unscreened_plasma_energy_over_polarisations_eV": 3.84, "polarisation_of_plasmon_and_onset": "none, as they are those of the mean ε", "lowest_plasmon_eV": 23.25, "interband_onset_eV": null, "reflectance_percent": {"450 nm": 57, "550 nm": 62, "633 nm": 61, "650 nm": 60}, "permittivity_at_633_nm": {"ε1": 12, "ε2": 40}, "dip_in_reflectance": {"wavelength_nm": 390, "reflectance_percent": 55}, "interband_ε2": {"0.5 eV": 58, "0.75 eV": 56, "1 eV": 42, "1.25 eV": 34, "1.5 eV": 37, "2 eV": 40, "3 eV": 25, "5 eV": 15}, "colour_CIELAB": {"L*": 83, "a*": -1, "b*": 3, "C*": 3}, "sunlight_absorbed_by_an_opaque_piece_percent": 39, "daylight_through_a_10_nm_film_percent": 11, "width_of_hyperbolic_range_eV": 0.0, "absorption_of_a_small_sphere_in_water_um2_per_um3": {"400 to 700 nm": 8.0, "700 to 1350 nm": 3.0}, "mean_interband_ε2_from_800_to_2500_nm": 44}, "structure": {"cell": {"a": 6.98, "c": 3.163}, "sites": [["Mo", "8h", 0.193, 0.3899, 0], ["Al", "2a", 0, 0, 0]], "relaxed_in": "r²SCAN", "starting_structure": "a calculated one from the Alexandria database"}, "ground_state": {"method": "r²SCAN", "program": "dft", "energy_above_hull_meV_per_atom": 83, "magnetic_order": "none"}, "notes_on_the_results": {"notes": ["The free electrons' plasma energy is 3.95 eV (3.8 across c and 4.1 along c). The mean ε₁ first rises through zero at 0.47 eV, but with an ε₂ of 72 that is too damped to count as a plasmon. The lowest zero that is sharp, or has little loss, is the plasmon at 23.25 eV.", "Up to 8 eV, the mean ε₂ of the transitions between bands has local peaks of 58 at 0.6 eV and 40 at 2.0 eV. It is already over 1 at 0.3 eV, the lowest energy that is looked at, so no onset is given. A clear window, in which it stays under 1 just above the plasmon, is looked for only where the plasmon lies under 5 eV.", "At 633 nm, depending on the polarisation, it reflects 59% across c and 64% along c, a contrast of 5 points.", "The absorption of a small sphere of it in water has no strong, clear peak between 0.5 and 5 eV, but rises to 31 μm² per μm³ by 5 eV. The sphere's plasmon needs ε₁ near −3.5 and a small ε₂.", "From 2.37 eV to 3.07 eV, ε₁ is negative for one polarisation and positive for another, and that is the widest of several such stretches. But to count as hyperbolic it has to be larger in size than ε₂ in both, and no such range is 0.05 eV wide. Within that stretch it comes nearest at 2.84 eV, where ε is 6.2 + 25i across c and −5.9 + 23i along c."]}, "run_times": {"this_property": ["r²SCAN single point with independent-particle optics (5 atoms, 1,029 k-points, 74 bands, k·p interpolation between the k-points): 40 s on 4 vCPUs (AMD EPYC)."]}}